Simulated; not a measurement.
{"formula": "PbHfS3", "space_group": "Pnma", "property": "relaxed structure and formation energy", "method": {"name": "r²SCAN+rVV10", "program": "dft", "known_error": "On compounds with a large volume per atom in our tests, it missed measured formation enthalpies by 0.06 eV per atom and volumes by 1.7% on average. Its competing phases and elements may have used any of our builds. Put on one zero, their energies agreed within 0.13 meV per atom in nine of ten, but about one magnetic run in fifty ended in another state."}, "notes": ["A learned potential took the relaxation's first steps, and DFT finished it. No distortion of lower symmetry was looked for, except any that an order of spins or orbitals brings, so the crystal may be unstable against one.", "The values with spin–orbit coupling rest on a further run, with no atom moved. All the others leave it out. In our tests on four compounds of Pb, formation energies lay 0.12 eV per atom below measured enthalpies on average without the coupling, and 0.03 below with it.", "The hull is built from a list of measured and predicted phases of these elements, in the same method. Most of those were relaxed by a learned potential and then loosely by DFT, which in a few left the potential's cell as it was.", "In our tests the cohesive energies of 22 transition metals missed by 0.4 eV per atom on average, and a compound carries its elements' errors in proportion.", "Without spin–orbit coupling, which lowers free atoms of Tl, Pb, Bi and Po, the cohesive energy is too high.", "A label such as S1 counts that element's sites, in the structure's order.", "The formation energy is relative to fcc Pb, hcp Hf and orthorhombic S₈.", "Our list of phases has no other structure of this formula, so none was compared.", "With spin–orbit coupling a gap in r²SCAN+rVV10 is usually too narrow, so it needn't be nearer the real one than the gap without."], "caution": "Some of these results are doubtful; see the notes after them.", "values": {"formation_energy_eV_per_atom": -1.369, "energy_above_hull_meV_per_atom": 0, "cohesive_energy_eV_per_atom": 5.17, "band_gap_eV": 1.58, "gap_is_direct": false, "least_direct_gap_eV": 1.59, "density_g_per_cm3": 6.81, "volume_Å3_per_atom": 23.49, "magnetic_order": "none", "formation_energy_with_spin_orbit_eV_per_atom": -1.321, "band_gap_with_spin_orbit_eV": 1.45, "least_direct_gap_with_spin_orbit_eV": 1.58, "dimensions_of_bonding": 3, "is_polar": false, "nearest_neighbours_Å": {"Hf–S": 2.49, "Pb–S": 2.74}, "neighbours": {"Pb": "6 S at 2.74 to 3.39 Å [2 more S at 3.55 Å]", "Hf": "6 S at 2.49 to 2.58 Å [HfS₆ octahedron, angles 85 to 95°]", "S1": "3 Hf (1 at 2.57 and 2 at 2.58 Å) and 1 Pb at 3.07 Å", "S2": "2 Hf at 2.53 Å (95° apart) and 3 Pb (1 at 2.92 and 2 at 3.39 Å)", "S3": "1 Hf at 2.49 Å and 2 Pb at 2.74 Å"}, "shortest_distances_of_other_pairs_Å": {"Pb–Pb": 3.75, "Hf–Hf": 3.75, "Pb–Hf": 3.85}, "lowest_mixture_of_other_formulas": [{"formula": "HfS2", "space_group": "P-3m1", "share_of_atoms": 0.6, "formation_energy_eV_per_atom": -1.806, "structure_is_from": "the Materials Project"}, {"formula": "PbS", "space_group": "Fm-3m", "share_of_atoms": 0.4, "formation_energy_eV_per_atom": -0.671, "structure_is_from": "the Materials Project"}], "energy_above_that_mixture_meV_per_atom": -17}, "measured": ["Measured at an unlisted temperature: a = 8.988 Å, b = 3.739 Å and c = 13.924 Å (Acta Crystallographica C 45, 847, 1989; COD 2020348). The relaxed volume is 0.4% larger. In the measured cell, the relaxed fractional coordinates put every atom within 0.02 Å of its measured place.", "Measured: density 6.84 g/cm³ (orthorhombic, X-ray density).", "Measured: volume 23.40 Å³/atom (diffraction)."], "structure": {"cell": {"a": 9.011, "b": 3.749, "c": 13.906}, "sites": [["Pb", "4c", 0.014, 0.25, 0.1744], ["Hf", "4c", 0.1662, 0.25, 0.5502], ["S", "4c", 0.0119, 0.25, 0.3949], ["S", "4c", 0.1688, 0.25, 0.9902], ["S", "4c", 0.2733, 0.25, 0.7152]], "relaxed_in": "r²SCAN+rVV10", "before_relaxation": {"source": "a measured one from the Crystallography Open Database", "space_group": "Pnma", "cell": {"a": 8.988, "b": 3.739, "c": 13.924}, "sites": [["Pb", "4c", 0.0151, 0.25, 0.1741], ["Hf", "4c", 0.1661, 0.25, 0.5506], ["S", "4c", 0.013, 0.25, 0.3948], ["S", "4c", 0.1683, 0.25, 0.9902], ["S", "4c", 0.2731, 0.25, 0.7154]]}}, "notes_on_the_results": {"notes": ["Through its 6 S, Pb shares edges with 4 Pb and 3 Hf, and corners with 5 Hf. Through its 6 S, Hf shares edges with 3 Pb and 4 Hf, and corners with 5 Pb.", "No moments survive from a start with parallel spins.", "The band gap is indirect, from a point near k = (0.13, 0, 0) to Γ. At their nearest, the two edges' k-points lie 0.09 Å⁻¹ apart. The least direct gap lies at a point near k = (0.13, 0, 0). Here k is in the reciprocal axes of the conventional cell.", "Spin–orbit coupling narrows the gap in r²SCAN+rVV10 little, if at all. In our tests on such compounds of Pb, Bi or Po, that gap was typically 20 to 30% narrower than HSE06's, which may itself be too wide."]}, "run_times": {"relaxation_and_ground_state": ["r²SCAN+rVV10 single point, 2 runs (20 atoms): 12 s (16 k-points) and 23 s (20 k-points, spin-polarised) on 4 vCPUs (Intel Xeon 6975P-C).", "r²SCAN+rVV10 relaxation, 2 runs (20 atoms): 23 s (84 k-points, 2 steps) and 33 s (20 k-points, 9 steps) on 4 vCPUs.", "r²SCAN+rVV10 single point with band energies (20 atoms, 20 k-points, bands at 92 k-points): 15 s on 16 vCPUs (AMD EPYC).", "r²SCAN+rVV10 single point with band energies (20 atoms, 20 k-points, bands at 20 k-points): 47 s on 4 vCPUs (Intel Xeon Platinum 8124M).", "r²SCAN+rVV10+SOC single point with band energies, 2 runs (20 atoms, 16 k-points): 25 s (with a search for the band edges over many further k-points) and 29 s (bands at 13 k-points) on 16 vCPUs (AMD EPYC).", "Together these used 28 vCPU-minutes."]}}